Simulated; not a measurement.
{"formula": "Pd2GeSi", "space_group": "Pmc2_1", "property": "band gap", "method": {"name": "HSE06, without phonons or spin–orbit coupling", "program": "dft", "known_error": "In our tests HSE06 closed several narrow gaps, of up to 0.3 eV, and an optical one of 0.75 eV. A zero can also be false where the real crystal has a lower symmetry."}, "caution": "The crystal's structure or ground state is in some doubt; see the notes after the results.", "structure": {"cell": {"a": 3.514, "b": 6.213, "c": 5.664}, "sites": [["Pd", "2a", 0, 0.0554, 0], ["Pd", "2b", 0.5, 0.4363, 0.004], ["Ge", "2a", 0, 0.3259, 0.3254], ["Si", "2b", 0.5, 0.1734, 0.6878]], "relaxed_in": "r²SCAN", "starting_structure": "a calculated one from the Open Quantum Materials Database"}, "values": {"band_gap_eV": 0.0}, "ground_state": {"method": "r²SCAN", "program": "dft", "energy_above_hull_meV_per_atom": 62, "band_gap_eV": 0.0, "magnetic_order": "none"}, "notes_on_the_results": {"notes": ["The remaining notes are on the crystal's structure and ground state.", "Another structure of this formula, one from OQMD in space group P2_1/m, lies 13 meV per atom below the crystal."]}, "run_times": {"this_property": ["HSE06 single point with band energies (8 atoms, 128 k-points, bands at 7 k-points): 36 s on 16 vCPUs (Intel Xeon)."]}}